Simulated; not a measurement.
{"formula": "Cu3Ti4O12", "space_group": "Im-3", "property": "relaxed structure and formation energy", "method": {"name": "r²SCAN", "program": "dft", "known_error": "On oxides and halides in our tests, it missed measured formation enthalpies by 0.07 eV per atom and volumes by 1% on average. Its competing phases and elements may have used one too. Put on one zero, their energies agreed within 0.13 meV per atom in nine of ten, but about one magnetic run in fifty ended in another state."}, "notes": ["A learned potential took the relaxation's first steps, and DFT finished it. No distortion of lower symmetry was looked for, except any that an order of spins or orbitals brings, so the crystal may be unstable against one.", "The hull is built from a list of measured and predicted phases of these elements, in the same method. Most of those were relaxed by a learned potential and then loosely by DFT, which in a few left the potential's cell as it was.", "In our tests the cohesive energies of 22 transition metals missed by 0.4 eV per atom on average, and a compound carries its elements' errors in proportion.", "The states at the Fermi level are averaged over about 0.1 eV.", "The formation energy is relative to fcc Cu, ω-Ti (lower in r²SCAN than its usual form) and O₂ molecules.", "Our list of phases has no other structure of this formula, so none was compared.", "The relaxed crystal is itself among the listed phases, one from the Materials Project.", "Without a U, r²SCAN can turn an insulating oxide or halide with moments into a metal.", "r²SCAN can give a metal moments that are too large, or that the real one lacks, and can choose the wrong order."], "caution": "Some of these results are doubtful; see the notes after them.", "values": {"formation_energy_eV_per_atom": -2.285, "energy_above_hull_meV_per_atom": 62, "cohesive_energy_eV_per_atom": 5.68, "band_gap_eV": 0.0, "states_at_fermi_level_per_eV_per_atom": 0.24, "unenhanced_sommerfeld_coefficient_mJ_per_K2_per_mol_of_atoms": 0.58, "density_g_per_cm3": 4.88, "volume_Å3_per_atom": 10.29, "magnetic_order": "ferromagnetic", "kind_of_order_is_decided_in_this_method": false, "net_moment_μB_per_formula_unit": 1.0, "dimensions_of_bonding": 3, "is_polar": false, "nearest_neighbours_Å": {"Cu–O": 1.87, "Ti–O": 1.97}, "neighbours": {"Cu": "4 O at 1.87 Å [CuO₄ square]", "Ti": "6 O at 1.97 Å [TiO₆ octahedron]", "O": "1 Cu at 1.87 Å and 2 Ti at 1.97 Å"}, "shortest_distances_of_other_pairs_Å": {"Cu–Ti": 3.17, "Cu–Cu": 3.66, "Ti–Ti": 3.66}, "lowest_mixture_of_other_formulas": [{"formula": "TiO2", "space_group": "I4_1/amd", "share_of_atoms": 0.632, "formation_energy_eV_per_atom": -3.326, "structure_is_from": "the Materials Project"}, {"formula": "Cu3O4", "space_group": "P2_1/c", "share_of_atoms": 0.368, "formation_energy_eV_per_atom": -0.668, "structure_is_by_analogy": true}], "energy_above_that_mixture_meV_per_atom": 62}, "structure": {"cell": {"a": 7.312}, "sites": [["Cu", "6b", 0, 0.5, 0.5], ["Ti", "8c", 0.25, 0.25, 0.25], ["O", "24g", 0, 0.177, 0.3163]], "relaxed_in": "r²SCAN", "before_relaxation": {"source": "a calculated one from the Materials Project", "space_group": "Im-3", "cell": {"a": 7.399}, "sites": [["Cu", "6b", 0, 0.5, 0.5], ["Ti", "8c", 0.25, 0.25, 0.25], ["O", "24g", 0, 0.1768, 0.315]]}}, "notes_on_the_results": {"notes": ["Through its 4 O, Cu shares corners with 8 Ti. Through its 6 O, Ti shares corners with 6 Cu and 6 Ti (Ti–O–Ti 137°).", "The TiO₂ in the mixture lies 14 meV per atom below its usual form, which is in space group P4_2/mnm (COD 9001681).", "The magnetic order is undecided, since the lowest states are too close to rank with confidence.", "Its electrons could fill whole bands, but these overlap the next by at least 1.13 eV."]}, "run_times": {"relaxation_and_ground_state": ["The learned potential PET-MAD, first guess at the structure, which DFT may not use (19 atoms): 10 s on 4 vCPUs (AMD EPYC).", "r²SCAN single point, 4 runs (19 atoms): from 12 s (6×6×6 k-mesh, light settings) to 27 s (6×6×6 k-mesh, spin-polarised, light settings) on 4 vCPUs (AMD EPYC), summing to 68 s.", "r²SCAN single point, 9 runs (spin-polarised): from 10 s (19 atoms, 6×6×6 k-mesh, light settings) to 2.5 min (38 atoms, 256 k-points) on 16 vCPUs (AMD EPYC), summing to 5.9 min.", "r²SCAN relaxation (19 atoms, 6×6×6 k-mesh, spin-polarised, 5 steps): 12 s on 16 vCPUs (AMD EPYC).", "r²SCAN single point with band energies, 2 runs (19 atoms, 8×8×8 k-mesh, spin-polarised): 13 s (bands at 2 k-points) and 29 s (bands at 90 k-points) on 16 vCPUs.", "Together these used 1.9 vCPU-hours."]}}